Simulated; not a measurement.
{"formula": "VW4Ir5", "space_group": "P4/mmm", "property": "Mössbauer parameters", "of": {"nucleus": "193Ir"}, "method": {"name": "r²SCAN", "program": "dft", "known_error": "These runs use the DFT code's usual PAW data, as the ground state did."}, "notes": ["The hyperfine field rests on the calculated magnetic order, leaves out its orbital and dipolar parts, which can be as large, and isn't given as a value. It has hardly been tested at this nucleus, and may be several times off.", "Spin–orbit coupling is left out, which can move the gradients at and beside W and Ir. In our tests it moved some heavy elements' by next to nothing, and Bi's in Bi₂Se₃ by over half.", "The gradients are those of the magnetic state, whose order, uneven filling of the orbitals or slight distortion can give a site a gradient or an asymmetry that the structure's symmetry forbids.", "A range runs over a site's atoms, which the magnetic state makes differ.", "The remaining notes are on the crystal's structure and ground state.", "r²SCAN can give a metal moments that are too large, or that the real one lacks, and can choose the wrong order."], "caution": "Some of these results are doubtful; see the notes after them.", "values": {"sites": {"Ir1": {"isomer_shift_mm_per_s": 0.78, "quadrupole_splitting_mm_per_s": -0.83, "Vzz_1e21_V_per_m2": -5.37, "asymmetry": 0.08, "Vzz_axis": "along c", "contact_hyperfine_field_T": null}, "Ir2": {"isomer_shift_mm_per_s": {"from": 1.01, "to": 1.03}, "quadrupole_splitting_mm_per_s": {"from": 0.15, "to": 0.29}, "contact_hyperfine_field_T": null}, "Ir3": {"isomer_shift_mm_per_s": 0.78, "quadrupole_splitting_mm_per_s": -0.79, "Vzz_1e21_V_per_m2": -5.14, "asymmetry": {"from": 0.08, "to": 0.09}, "Vzz_axis": "along c", "contact_hyperfine_field_T": null}}, "mean_isomer_shift_mm_per_s": 0.87}, "structure": {"cell": {"a": 2.757, "c": 19.276}, "sites": [["V", "1a", 0, 0, 0], ["W", "2g", 0, 0, 0.1956], ["W", "2g", 0, 0, 0.3985], ["Ir", "1d", 0.5, 0.5, 0.5], ["Ir", "2h", 0.5, 0.5, 0.0949], ["Ir", "2h", 0.5, 0.5, 0.297]], "relaxed_in": "r²SCAN", "starting_structure": "a calculated one from the Alexandria database"}, "ground_state": {"method": "r²SCAN", "program": "dft", "energy_above_hull_meV_per_atom": 18, "magnetic_order": "antiferromagnetic"}, "notes_on_the_results": {"notes": ["The parameters are for atoms at rest. Velocities are for the γ ray of 73 keV. The splitting has the sign of eQVzz, for the ground level's tabulated quadrupole moment Q of +751 mb (Stone, IAEA, INDC(NDS)-0833, 2021). A site's number counts its element's sites in the structure's order.", "At Ir1, a coarser mesh of k-points changes the quadrupole splitting by 0.12 mm/s.", "At Ir1 the calculation gives a contact hyperfine field of zero.", "At Ir2, a coarser mesh of k-points changes the quadrupole splitting by 0.09 mm/s.", "So its gradient, in 10²¹ V/m², isn't given as a value: Vzz = +0.99 to +1.86 along c and η = 0.04 to 0.23.", "At Ir2 the calculation gives a contact hyperfine field of zero.", "At Ir3, a coarser mesh of k-points changes the quadrupole splitting by 0.10 mm/s.", "At Ir3 the calculation gives a contact hyperfine field of zero.", "By Löwdin's projections in the DFT code, Ir1's d orbitals hold 7.87 electrons, and dxy + dx²−y² − (dxz + dyz)/2 − dz² is +0.03, with z along the axis of Vzz; Ir2's d orbitals hold 7.91 electrons, and dxy + dx²−y² − (dxz + dyz)/2 − dz² is 0.00, with z along the axis of Vzz; Ir3's d orbitals hold 7.88 electrons, and dxy + dx²−y² − (dxz + dyz)/2 − dz² is +0.03, with z along the axis of Vzz. These counts move charge from anions to cations, so they compare only between sites with like neighbours, and to about 0.03 electron. A positive imbalance makes Vzz more positive, but uneven p orbitals, which aren't counted, often outweigh it.", "The isomer shift is against Ir metal, from the density at the nucleus by a straight line that is fitted to the measured shifts of 7 sites. So few sites make the known error itself unsure, and five of them are complex ions, which we calculated in salts of our own choice.", "The remaining notes are on the crystal's structure and ground state.", "In its magnetic order, a distortion shifts atoms by up to 0.01 Å, which is averaged out in the structure that is given."]}, "run_times": {"this_property": ["r²SCAN single point with electric field gradients (40 atoms, 192 k-points, spin-polarised): 3.6 min on 16 vCPUs (Intel Xeon).", "r²SCAN single point with electric field gradients on a coarser k-mesh as a check (40 atoms, 120 k-points, spin-polarised): 9.3 min on 16 vCPUs (Intel Xeon).", "r²SCAN single point (40 atoms, 225 k-points, spin-polarised): 8.5 min on 16 vCPUs (AMD EPYC).", "Together these used 5.7 vCPU-hours."]}}